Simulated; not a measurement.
{"formula": "Ca2InAl", "space_group": "Amm2", "property": "relaxed structure and formation energy", "method": {"name": "r²SCAN", "program": "dft", "known_error": "On alloys and other crystals with few anions or none in our tests, it missed measured formation enthalpies by 0.05 eV per atom and volumes by 1.5% on average. Its competing phases and elements may have used any of our builds. Put on one zero, their energies agreed within 0.13 meV per atom in nine of ten, but about one magnetic run in fifty ended in another state."}, "notes": ["A learned potential took the relaxation's first steps, and DFT finished it. No distortion of lower symmetry was looked for, except any that an order of spins or orbitals brings, so the crystal may be unstable against one.", "The hull is built from a list of measured and predicted phases of these elements, in the same method. Most of those were relaxed by a learned potential and then loosely by DFT, which in a few left the potential's cell as it was.", "The states at the Fermi level are averaged over about 0.1 eV.", "A label such as Ca1 counts that element's sites, in the structure's order.", "The formation energy is relative to fcc Ca, tetragonal In and fcc Al."], "structure": {"cell": {"a": 4.678, "b": 4.091, "c": 11.999}, "sites": [["Ca", "2a", 0, 0, 0], ["Ca", "2b", 0.5, 0, 0.2999], ["In", "2a", 0, 0, 0.7183], ["Al", "2b", 0.5, 0, 0.5801]], "relaxed_in": "r²SCAN", "before_relaxation": {"source": "a calculated one from the Alexandria database", "space_group": "Amm2", "cell": {"a": 4.764, "b": 3.925, "c": 12.164}, "sites": [["Ca", "2a", 0, 0, 0], ["Ca", "2b", 0.5, 0, 0.3064], ["In", "2a", 0, 0, 0.7217], ["Al", "2b", 0.5, 0, 0.5818]]}}, "values": {"formation_energy_eV_per_atom": -0.406, "energy_above_hull_meV_per_atom": 52, "cohesive_energy_eV_per_atom": 2.95, "band_gap_eV": 0.0, "states_at_fermi_level_per_eV_per_atom": 0.41, "unenhanced_sommerfeld_coefficient_mJ_per_K2_per_mol_of_atoms": 0.97, "density_g_per_cm3": 3.21, "volume_Å3_per_atom": 28.71, "magnetic_order": "none", "dimensions_of_bonding": 3, "is_polar": true, "nearest_neighbours_Å": {"In–Al": 2.87, "Ca–Al": 3.25, "Ca–In": 3.26}, "neighbours": {"Ca1": "4 Al at 3.25 Å, 3 In (2 at 3.32 and 1 at 3.38 Å) and 4 Ca at 3.93 Å", "Ca2": "4 In at 3.26 Å, 3 Al (2 at 3.34 and 1 at 3.36 Å) and 4 Ca at 3.93 Å", "In": "2 Al at 2.87 Å (109° apart) and 7 Ca (4 at 3.26, 2 at 3.32 and 1 at 3.38 Å)", "Al": "2 In at 2.87 Å (109° apart) and 7 Ca (4 at 3.25, 2 at 3.34 and 1 at 3.36 Å)"}, "lowest_mixture_of_other_formulas": [{"formula": "CaAl2", "space_group": "Fd-3m", "share_of_atoms": 0.375, "formation_energy_eV_per_atom": -0.363, "structure_is_from": "the Materials Project"}, {"formula": "Ca2In", "space_group": "Pnma", "share_of_atoms": 0.375, "formation_energy_eV_per_atom": -0.468, "structure_is_from": "the Materials Project"}, {"formula": "CaIn", "space_group": "I4/mmm", "share_of_atoms": 0.25, "formation_energy_eV_per_atom": -0.586, "structure_is_from": "the Materials Project"}], "energy_above_that_mixture_meV_per_atom": 52}, "notes_on_the_results": {"notes": ["Another structure of this formula, one built by analogy with a form of Ca₂TlIn, in space group Fm-3m, lies 20 meV per atom above the crystal.", "No moments survive from a start with parallel spins."]}, "run_times": {"relaxation_and_ground_state": ["The learned potential PET-MAD, first guess at the structure, which DFT may not use (4 atoms): 11 s on 4 vCPUs (AMD EPYC).", "r²SCAN single point, 3 runs (4 atoms): from 6 s (270 k-points, light settings) to 12 s (270 k-points, spin-polarised, light settings) on 4 vCPUs (AMD EPYC), summing to 27 s.", "r²SCAN relaxation (4 atoms, 324 k-points, 5 steps): 15 s on 4 vCPUs (AMD EPYC).", "r²SCAN relaxation (4 atoms, 1,920 k-points, 8 steps): 22 s on 16 vCPUs (AMD EPYC).", "r²SCAN single point with band energies (4 atoms, 420 k-points, bands at 318 k-points): 15 s on 4 vCPUs (AMD EPYC).", "Together these used 10 vCPU-minutes."]}}